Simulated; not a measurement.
{"formula": "PrRu4P12", "space_group": "Im-3", "property": "cell", "units": {"volume": "Å³ per atom", "a": "Å"}, "notes": ["A calculated cell leaves out zero-point and thermal expansion, unless its method names them.", "The starting structure is a calculated one from the Materials Project, with 17 atoms in the primitive cell.", "Our PAW files hold the 4f electrons of Pr in the core, as those of a trivalent ion, so its 4f moments and levels are left out unless a method treats that shell by name.", "Each ground state has the lowest of a few collinear magnetic orders, which needn't be the real crystal's.", "A method without structure_from relaxed the crystal itself. Its time sums all of its runs on this crystal, with any search of magnetic orders. A method with structure_from starts from that ground state, whose runs its time leaves out, and so does one with relaxed_again_from, which then relaxes the crystal by its own method. Runs on elements and free atoms, which many crystals share, are mostly left out too. Machines differ, so like runs' times can differ severalfold. K-points are counted before symmetry."], "calculated": {"the local density approximation": [{"method": "LDA", "program": "our DFT code", "values": {"volume": 14.98, "a": 7.986}, "magnetic_order": "none", "vCPU_hours": 0.098, "longest_run": "Our DFT code, LDA single point (17 atoms, 32 k-points, spin-polarised): 14 s on 4 vCPUs (Intel Xeon)"}], "GGAs": [{"method": "AM05", "program": "VASP 6.6.1", "values": {"volume": 15.11, "a": 8.009}, "magnetic_order": "none"}, {"method": "BLYP", "program": "our DFT code", "values": {"volume": 16.58, "a": 8.26}, "magnetic_order": "none", "vCPU_hours": 0.13, "longest_run": "Our DFT code, BLYP single point with band energies (17 atoms, 6×6×6 k-mesh, bands at 59 k-points): 30 s on 4 vCPUs (Intel Xeon)"}, {"method": "PBE", "program": "our DFT code", "values": {"volume": 15.66, "a": 8.105}, "magnetic_order": "none", "vCPU_hours": 0.16, "longest_run": "Our DFT code, PBE relaxation (17 atoms, 6×6×6 k-mesh, 5 steps): 20 s on 16 vCPUs (Intel Xeon)"}, {"method": "PBEsol", "program": "our DFT code", "values": {"volume": 15.21, "a": 8.026}, "magnetic_order": "none", "vCPU_hours": 0.12, "longest_run": "Our DFT code, PBEsol single point with band energies (17 atoms, 6×6×6 k-mesh, bands at 57 k-points): 25 s on 4 vCPUs (Intel Xeon)"}, {"method": "revPBE", "program": "our DFT code", "values": {"volume": 15.83, "a": 8.134}, "magnetic_order": "none", "vCPU_hours": 0.17, "longest_run": "Our DFT code, revPBE relaxation (17 atoms, 6×6×6 k-mesh, 5 steps): 23 s on 16 vCPUs (Intel Xeon)"}, {"method": "RPBE", "program": "our DFT code", "values": {"volume": 15.89, "a": 8.145}, "magnetic_order": "none", "vCPU_hours": 0.11, "longest_run": "Our DFT code, RPBE single point with band energies (17 atoms, 6×6×6 k-mesh, bands at 57 k-points): 14 s on 4 vCPUs (AMD EPYC)"}, {"method": "PBEsol, at 300 K with vibrations, on the crystal relaxed again in that", "program": "Our DFT code; the learned potential PET-OMat", "relaxed_again_from": "r²SCAN", "calculation": "quasi-harmonic phonons", "notes": ["Learned potentials only chose its wavevectors and screened its stability."], "values": {"volume": 15.33}, "details": {"volume": "and 15.21 without them"}, "vCPU_hours": 0.76, "longest_run": "Our DFT code, PBEsol relaxation (17 atoms, 6×6×6 k-mesh, 6 steps): 38 s on 16 vCPUs (AMD EPYC)"}], "GGAs with dispersion forces": [{"method": "BEEF-vdW", "program": "VASP 6.6.1", "values": {"volume": 15.71, "a": 8.114}, "magnetic_order": "none"}, {"method": "optB86b-vdW", "program": "VASP 6.6.1", "values": {"volume": 15.55, "a": 8.085}, "magnetic_order": "none"}, {"method": "optB88-vdW", "program": "VASP 6.6.1", "values": {"volume": 15.85, "a": 8.138}, "magnetic_order": "none"}, {"method": "PBE+D3", "program": "our DFT code", "values": {"volume": 15.18, "a": 8.021}, "magnetic_order": "none", "vCPU_hours": 0.096, "longest_run": "Our DFT code, PBE+D3 single point (17 atoms, 32 k-points, spin-polarised): 20 s on 4 vCPUs (Intel Xeon)"}, {"method": "rev-vdW-DF2", "program": "VASP 6.6.1", "values": {"volume": 15.57, "a": 8.089}, "magnetic_order": "none"}, {"method": "revPBE+D3", "program": "our DFT code", "values": {"volume": 14.89, "a": 7.969}, "magnetic_order": "none", "vCPU_hours": 0.11, "longest_run": "Our DFT code, revPBE+D3 single point (17 atoms, 7×7×7 k-mesh): 14 s on 4 vCPUs (Intel Xeon)"}, {"method": "rVV10", "program": "VASP 6.6.1", "values": {"volume": 16.15, "a": 8.189}, "magnetic_order": "none"}, {"method": "vdW-DF-cx", "program": "VASP 6.6.1", "values": {"volume": 15.37, "a": 8.054}, "magnetic_order": "none"}, {"method": "vdW-DF2", "program": "VASP 6.6.1", "values": {"volume": 17.11, "a": 8.348}, "magnetic_order": "none"}, {"method": "vdW-DF3-opt2", "program": "VASP 6.6.1", "values": {"volume": 15.52, "a": 8.081}, "magnetic_order": "none"}], "meta-GGAs": [{"method": "LAK", "program": "VASP 6.6.1", "values": {"volume": 15.84, "a": 8.136}, "magnetic_order": "none"}, {"method": "MS2", "program": "VASP 6.6.1", "values": {"volume": 15.36, "a": 8.053}, "magnetic_order": "none"}, {"method": "OFR2", "program": "VASP 6.6.1", "values": {"volume": 15.42, "a": 8.063}, "magnetic_order": "none"}, {"method": "revTPSS", "program": "VASP 6.6.1", "values": {"volume": 15.28, "a": 8.039}, "magnetic_order": "none"}, {"method": "r²SCAN", "program": "our DFT code", "values": {"volume": 15.51, "a": 8.079}, "magnetic_order": "none", "vCPU_hours": 0.16, "longest_run": "Our DFT code, r²SCAN single point (17 atoms, 32 k-points, spin-polarised): 15 s on 4 vCPUs (AMD EPYC)"}, {"method": "r²SCAN", "program": "VASP 6.6.1", "values": {"volume": 15.49, "a": 8.076}, "magnetic_order": "none"}, {"method": "r²SCAN+D3", "program": "our DFT code", "values": {"volume": 15.29, "a": 8.041}, "magnetic_order": "none", "vCPU_hours": 0.12, "longest_run": "Our DFT code, r²SCAN+D3 single point (17 atoms, 7×7×7 k-mesh): 16 s on 4 vCPUs (Intel Xeon)"}, {"method": "r²SCAN+D4", "program": "our DFT code", "values": {"volume": 15.37, "a": 8.056}, "magnetic_order": "none", "vCPU_hours": 0.17, "longest_run": "Our DFT code, r²SCAN+D4 single point (17 atoms, 32 k-points, spin-polarised): 22 s on 4 vCPUs (Intel Xeon)"}, {"method": "r²SCAN+rVV10", "program": "our DFT code", "values": {"volume": 15.41, "a": 8.062}, "magnetic_order": "none", "vCPU_hours": 0.13, "longest_run": "Our DFT code, r²SCAN+rVV10 single point (17 atoms, 5×5×5 k-mesh, spin-polarised, light settings): 15 s on 4 vCPUs (Intel Xeon)"}, {"method": "SCAN", "program": "VASP 6.6.1", "values": {"volume": 15.32, "a": 8.047}, "magnetic_order": "none"}, {"method": "r²SCAN, at 300 K with vibrations", "program": "Our DFT code; the learned potential PET-OMat", "structure_from": "r²SCAN", "calculation": "quasi-harmonic phonons", "notes": ["Learned potentials only chose its wavevectors and screened its stability."], "values": {"volume": 15.64}, "details": {"volume": "and 15.51 without them"}, "vCPU_hours": 1.2, "longest_run": "Our DFT code, r²SCAN single point (34 atoms, 48 k-points): 59 s on 16 vCPUs (Intel Xeon)"}], "hybrid functionals": [{"method": "B3LYP", "program": "our DFT code", "values": {"volume": 15.97, "a": 8.159}, "magnetic_order": "ferromagnetic, too faint to trust", "vCPU_hours": 6.3, "longest_run": "Our DFT code, B3LYP relaxation (17 atoms, 4×4×4 k-mesh, spin-polarised, 5 steps): 11 min on 16 vCPUs (AMD EPYC)"}, {"method": "HSE06", "program": "our DFT code", "values": {"volume": 15.22, "a": 8.028}, "magnetic_order": "none", "vCPU_hours": 2.8, "longest_run": "Our DFT code, HSE06 single point (17 atoms, 4×4×4 k-mesh, spin-polarised): 5.2 min on 16 vCPUs (AMD EPYC)"}, {"method": "HSE06+D3", "program": "our DFT code", "values": {"volume": 14.7, "a": 7.937}, "magnetic_order": "none", "vCPU_hours": 4.1, "longest_run": "Our DFT code, HSE06+D3 relaxation (17 atoms, 4×4×4 k-mesh, 5 steps): 5.5 min on 16 vCPUs (Intel Xeon)"}, {"method": "HSEsol", "program": "our DFT code", "values": {"volume": 14.96, "a": 7.983}, "magnetic_order": "none", "vCPU_hours": 2.2, "longest_run": "Our DFT code, HSEsol relaxation (17 atoms, 4×4×4 k-mesh, 5 steps): 4.5 min on 16 vCPUs (Intel Xeon)"}, {"method": "PBE0", "program": "our DFT code", "values": {"volume": 15.21, "a": 8.026}, "magnetic_order": "ferromagnetic, too faint to trust", "vCPU_hours": 4.0, "longest_run": "Our DFT code, PBE0 relaxation (17 atoms, 4×4×4 k-mesh, spin-polarised, 5 steps): 4.8 min on 16 vCPUs (AMD EPYC)"}, {"method": "r²SCAN0", "program": "our DFT code", "values": {"volume": 15.15, "a": 8.016}, "magnetic_order": "ferromagnetic, too faint to trust", "vCPU_hours": 5.2, "longest_run": "Our DFT code, r²SCAN0 relaxation (17 atoms, 4×4×4 k-mesh, spin-polarised, 5 steps): 5.6 min on 16 vCPUs (AMD EPYC)"}, {"method": "r²SCANh", "program": "our DFT code", "values": {"volume": 15.36, "a": 8.052}, "magnetic_order": "ferromagnetic, too faint to trust", "vCPU_hours": 3.2, "longest_run": "Our DFT code, r²SCANh relaxation (17 atoms, 4×4×4 k-mesh, spin-polarised, 4 steps): 5.4 min on 16 vCPUs (Intel Xeon)"}]}, "without_a_value": [{"methods": ["AFQMC on the volume, on r²SCAN in our DFT code"], "why": "Our set-up doesn't run it: AFQMC isn't set up for Pr, for want of an atomic dataset with which its Hartree–Fock and RPA parts are known to be sound."}]}